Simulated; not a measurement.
{"formula": "Hf2TiNiRh2Al3", "space_group": "Amm2", "property": "relaxed structure and formation energy", "method": {"name": "r²SCAN", "program": "dft", "known_error": "On alloys and other crystals with few anions or none in our tests, it missed measured formation enthalpies by 0.05 eV per atom and volumes by 1.5% on average. Its competing phases and elements may have used any of our builds. Put on one zero, their energies agreed within 0.13 meV per atom in nine of ten, but about one magnetic run in fifty ended in another state."}, "notes": ["A learned potential took the relaxation's first steps, and DFT finished it. No distortion of lower symmetry was looked for, except any that an order of spins or orbitals brings, so the crystal may be unstable against one.", "The values with spin–orbit coupling rest on a further run, with no atom moved. All the others leave it out.", "The hull is built from a list of measured and predicted phases of these elements, in the same method. Most of those were relaxed by a learned potential and then loosely by DFT, which in a few left the potential's cell as it was.", "In our tests the cohesive energies of 22 transition metals missed by 0.4 eV per atom on average, and a compound carries its elements' errors in proportion.", "The states at the Fermi level are averaged over about 0.1 eV.", "A label such as Al1 counts that element's sites, in the structure's order.", "The formation energy is relative to hcp Hf, ω-Ti (lower in r²SCAN than its usual form), ferromagnetic fcc Ni, fcc Rh and fcc Al.", "Our list of phases has no other structure of this formula, so none was compared."], "values": {"formation_energy_eV_per_atom": -0.799, "energy_above_hull_meV_per_atom": 31, "cohesive_energy_eV_per_atom": 5.66, "band_gap_eV": 0.0, "states_at_fermi_level_per_eV_per_atom": 0.37, "unenhanced_sommerfeld_coefficient_mJ_per_K2_per_mol_of_atoms": 0.88, "density_g_per_cm3": 8.77, "volume_Å3_per_atom": 15.79, "magnetic_order": "none", "formation_energy_with_spin_orbit_eV_per_atom": -0.8, "band_gap_with_spin_orbit_eV": 0.0, "states_at_fermi_level_with_spin_orbit_per_eV_per_atom": 0.37, "dimensions_of_bonding": 3, "is_polar": true, "nearest_neighbours_Å": {"Ni–Al": 2.42, "Rh–Al": 2.66, "Ti–Rh": 2.67, "Hf–Rh": 2.73}, "neighbours": {"Hf": "4 Rh (2 at 2.73 and 2 at 2.75 Å), 1 Ni at 2.83 Å, 6 Al (2 at 2.97, 2 at 2.98 and 2 at 3.01 Å) and 2 Hf at 3.20 Å", "Ti": "4 Rh at 2.67 Å, 1 Ni at 2.87 Å, 6 Al (4 at 2.92 and 2 at 2.94 Å) and 2 Ti at 3.20 Å", "Ni": "6 Al (4 at 2.42 and 2 at 2.45 Å), 2 Hf at 2.83 Å and 1 Ti at 2.87 Å", "Rh": "3 Al (1 at 2.66, 1 at 2.67 and 1 at 2.81 Å), 2 Ti at 2.67 Å, 4 Hf (2 at 2.73 and 2 at 2.75 Å) and 2 Rh at 3.20 Å", "Al1": "2 Ni at 2.45 Å, 2 Rh at 2.66 Å, 2 Ti at 2.94 Å and 4 Hf at 2.97 Å", "Al2": "2 Ni at 2.42 Å (83° apart), 2 Rh at 2.67 and 2.81 Å, 2 Ti at 2.92 Å and 4 Hf (2 at 2.98 and 2 at 3.01 Å)"}, "shortest_distances_of_other_pairs_Å": {"Al–Al": 3.06, "Ni–Ni": 3.2, "Hf–Ti": 3.78}, "lowest_mixture_of_other_formulas": [{"formula": "Hf3NiRh2Al3", "space_group": "P-62m", "share_of_atoms": 0.5, "formation_energy_eV_per_atom": -0.837, "structure_is_from": "OQMD"}, {"formula": "Ti13Rh8Al9", "space_group": "R3m", "share_of_atoms": 0.238, "formation_energy_eV_per_atom": -0.801, "structure_is_by_analogy": true}, {"formula": "HfNiAl", "space_group": "P-62m", "share_of_atoms": 0.167, "formation_energy_eV_per_atom": -0.674, "structure_is_from": "the Materials Project"}, {"formula": "RhAl", "space_group": "Pm-3m", "share_of_atoms": 0.064, "formation_energy_eV_per_atom": -1.167, "structure_is_from": "the Materials Project"}, {"formula": "Rh2TiAl", "space_group": "I4/mmm", "share_of_atoms": 0.032, "formation_energy_eV_per_atom": -1.077, "structure_is_from": "OQMD"}], "energy_above_that_mixture_meV_per_atom": 31}, "structure": {"cell": {"a": 3.197, "b": 12.367, "c": 7.189}, "sites": [["Hf", "4d", 0, 0.1992, 0], ["Ti", "2a", 0, 0, 0.4065], ["Ni", "2a", 0, 0, 0.8054], ["Rh", "4e", 0.5, 0.1628, 0.3048], ["Al", "2b", 0.5, 0, 0.0631], ["Al", "4e", 0.5, 0.1237, 0.6706]], "relaxed_in": "r²SCAN", "before_relaxation": {"source": "a calculated one from the Open Quantum Materials Database", "space_group": "Amm2", "cell": {"a": 3.215, "b": 12.419, "c": 7.224}, "sites": [["Hf", "4d", 0, 0.1993, 0], ["Ti", "2a", 0, 0, 0.4082], ["Ni", "2a", 0, 0, 0.8075], ["Rh", "4e", 0.5, 0.1627, 0.3048], ["Al", "2b", 0.5, 0, 0.0662], ["Al", "4e", 0.5, 0.1239, 0.6703]]}}, "notes_on_the_results": {"notes": ["No lower state came from starting with parallel or opposed spins."]}, "run_times": {"relaxation_and_ground_state": ["The learned potential PET-OMat, first guess at the structure, which DFT may not use (9 atoms): 13 s on 4 vCPUs (AMD EPYC).", "r²SCAN single point, 10 runs (9 atoms): from 16 s (210 k-points, light settings) to 35 s (600 k-points) on 4 vCPUs (AMD EPYC), summing to 3.8 min.", "r²SCAN single point, 5 runs (18 atoms, spin-polarised, light settings): from 15 s (120 k-points) to 38 s (192 k-points) on 16 vCPUs (AMD EPYC), summing to 2.1 min.", "r²SCAN relaxation, 2 runs (9 atoms, 5 steps): 15 s (252 k-points) and 21 s (600 k-points) on 16 vCPUs (AMD EPYC).", "r²SCAN single point with band energies (9 atoms, 288 k-points, bands at 256 k-points): 18 s on 16 vCPUs (AMD EPYC).", "r²SCAN single point with density of states (9 atoms, 144 k-points, 1,152-point k-mesh for the density of states): 12 s on 16 vCPUs (AMD EPYC).", "r²SCAN+SOC single point with density of states (9 atoms, 144 k-points, 1,152-point k-mesh for the density of states): 36 s on 16 vCPUs (AMD EPYC).", "Together these used 77 vCPU-minutes."]}}